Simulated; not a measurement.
{"formula": "AcIn(PO4)2", "space_group": "P-3", "property": "relaxed structure and formation energy", "method": {"name": "r²SCAN", "program": "dft", "known_error": "On oxides and halides in our tests, it missed measured formation enthalpies by 0.07 eV per atom and volumes by 1% on average."}, "notes": ["A learned potential took the relaxation's first steps, and DFT finished it. No distortion of lower symmetry was looked for, except any that an order of spins or orbitals brings, so the crystal may be unstable against one.", "The values with spin–orbit coupling rest on a further run, with no atom moved. All the others leave it out.", "The hull is built from a list of measured and predicted phases of these elements, in the same method. Most of those were relaxed by a learned potential and then loosely by DFT, which in a few left the potential's cell as it was.", "A label such as O1 counts that element's sites, in the structure's order.", "Our list of phases has no other structure of this formula, so none was compared.", "Actinium has no stable isotope, so this crystal is radioactive.", "The gap in r²SCAN is typically 20 to 30% too narrow, by our tests."], "structure": {"cell": {"a": 5.003, "c": 7.397}, "sites": [["In", "1a", 0, 0, 0], ["Ac", "1b", 0, 0, 0.5], ["P", "2d", "1/3", "2/3", 0.2558], ["O", "2d", "1/3", "2/3", 0.4636], ["O", "6g", 0.0784, 0.3466, 0.1938]], "relaxed_in": "r²SCAN", "before_relaxation": {"source": "a calculated one from the Alexandria database", "space_group": "P-3", "cell": {"a": 5.097, "c": 7.439}, "sites": [["In", "1a", 0, 0, 0], ["Ac", "1b", 0, 0, 0.5], ["P", "2d", "1/3", "2/3", 0.2591], ["O", "2d", "1/3", "2/3", 0.4673], ["O", "6g", 0.0912, 0.3449, 0.197]]}}, "values": {"formation_energy_eV_per_atom": -2.763, "energy_above_hull_meV_per_atom": 30, "cohesive_energy_eV_per_atom": 5.71, "band_gap_eV": 5.17, "gap_is_direct": false, "least_direct_gap_eV": 5.45, "density_g_per_cm3": 5.51, "volume_Å3_per_atom": 13.36, "magnetic_order": "none", "formation_energy_with_spin_orbit_eV_per_atom": -2.759, "band_gap_with_spin_orbit_eV": 5.14, "least_direct_gap_with_spin_orbit_eV": 5.42, "dimensions_of_bonding": 3, "is_polar": false, "nearest_neighbours_Å": {"P–O": 1.54, "In–O": 2.13, "Ac–O": 2.76}, "neighbours": {"In": "6 O at 2.13 Å [InO₆ octahedron, angles 80 to 100°]", "Ac": "12 O (6 at 2.76 and 6 at 2.90 Å) [distorted AcO₁₂ cuboctahedron]", "P": "4 O at 1.54 Å", "O1": "1 P at 1.54 Å and 3 Ac at 2.90 Å", "O2": "1 P at 1.54 Å, 1 In at 2.13 Å (P–O–In 140°) and 1 Ac at 2.76 Å"}, "shortest_distances_of_other_pairs_Å": {"In–Ac": 3.7}, "lowest_mixture_of_other_formulas": [{"formula": "AcPO4", "space_group": "P2_1/c", "share_of_atoms": 0.5, "formation_energy_eV_per_atom": -3.333, "structure_is_by_analogy": true}, {"formula": "InPO4", "space_group": "Cmcm", "share_of_atoms": 0.5, "formation_energy_eV_per_atom": -2.253, "structure_is_from": "the Materials Project"}], "energy_above_that_mixture_meV_per_atom": 30}, "notes_on_the_results": {"notes": ["Through its 6 O, In shares faces with 2 Ac, and corners with 6 P. Through its 12 O, Ac shares faces with 2 In, and edges with 6 Ac and 6 P. Through its 4 O, P shares edges with 3 Ac, and corners with 3 In.", "The formation energy is relative to tetragonal In, fcc Ac, black P (measured enthalpies usually start from red P or else from white P, which lies higher) and O₂ molecules.", "No moments survive from a start with parallel spins.", "The band gap is indirect, from A to Γ. The least direct gap lies at a point near k = (0.01, 0, 0.07). Here k is in the reciprocal axes of the conventional cell."]}, "run_times": {"relaxation_and_ground_state": ["The learned potential PET-MAD, first guess at the structure, which DFT may not use (12 atoms): 10 s on 4 vCPUs (AMD EPYC).", "r²SCAN single point, 3 runs (12 atoms): from 7 s (48 k-points) to 32 s (288 k-points) on 4 vCPUs (Intel Xeon), summing to 70 s.", "r²SCAN relaxation (12 atoms, 75 k-points, 8 steps): 49 s on 4 vCPUs (Intel Xeon).", "r²SCAN single point with band energies, 4 runs (12 atoms, 75 k-points): from 10 s (bands at 8 k-points) to 13 s (bands at 68 k-points) on 4 vCPUs (Intel Xeon), summing to 43 s.", "r²SCAN+SOC single point with band energies (12 atoms, 48 k-points, bands at 11 k-points): 19 s on 16 vCPUs (Intel Xeon).", "Together these used 17 vCPU-minutes."]}}